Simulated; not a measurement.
{"formula": "Ba7SrPt3", "space_group": "Cm", "property": "Bader charges", "method": {"name": "r²SCAN+rVV10, with Bader's analysis of the density", "program": "our DFT code", "known_error": "In our tests on over 100 crystals, our DFT code's and VASP's mean charges of an element differed by 0.01 e in the median, and by about 0.3 e at most, in perchlorates, where our DFT code's match a calculation with all the electrons."}, "notes": ["Sites are numbered by element in the order of the structure's list, and are given only where an element's atoms differ by 0.05 e or more.", "A Bader charge is not an oxidation state: in a salt it's usually smaller, and in an alloy it also counts how the atoms share the space.", "Our own script averages the atoms' charges, and gives any maximum of the density on a bond between two like atoms of a non-metal or metalloid to those atoms.", "Electrons between the atoms, as in an electride, count as an atom's unless the density has a maximum there.", "The values leave out spin–orbit coupling."], "values": {"mean_charges_e": {"Ba": 0.7, "Sr": 0.89, "Pt": -1.88}, "charges_of_unlike_sites_e": {"Ba1": 0.94, "Ba2": 0.7, "Ba3": 0.65, "Ba4": 0.66, "Ba5": 0.65}, "mean_basin_volumes_Å3": {"Ba": 49.1, "Sr": 39.9, "Pt": 44.8}, "electrons_outside_the_atoms_per_formula_unit": 0.17}, "structure": {"cell": {"a": 14.873, "b": 9.038, "c": 10.727, "beta": 133.48}, "sites": [["Ba", "2a", 0, 0, 0], ["Ba", "2a", 0.0675, 0, 0.673], ["Ba", "2a", 0.4992, 0, 0.9914], ["Ba", "4b", 0.2526, 0.2419, 0.507], ["Ba", "4b", 0.3122, 0.2404, 0.1603], ["Sr", "2a", 0.5564, 0, 0.6633], ["Pt", "2a", 0.2824, 0, 0.3343], ["Pt", "4b", 0.0325, 0.2507, 0.8316]], "relaxed_in": "r²SCAN+rVV10", "starting_structure": "a calculated one from the Alexandria database"}, "ground_state": {"method": "r²SCAN+rVV10", "program": "our DFT code", "energy_above_hull_meV_per_atom": 11, "magnetic_order": "none"}, "notes_on_the_results": {"notes": ["The density has maxima away from the nuclei, whose 0.17 electrons per formula unit belong to no atom."]}, "run_times": {"this_property": ["Our DFT code, r²SCAN+rVV10 single point with Bader charges (11 atoms, 180 k-points): 44 s on 16 vCPUs (AMD EPYC)."]}}